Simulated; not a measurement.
{"formula": "CuAuZn2", "space_group": "Fm-3m", "property": "optical response and colour of a metal", "method": {"name": "r²SCAN", "program": "dft", "known_error": "In our tests on 21 metals, its reflectance near 633 nm missed the measured one by 4 percentage points in the median, but by 19 to 28 in copper, TiN and AuAl₂, and in an earlier test by 38 in VN."}, "notes": ["The spectrum is that of independent particles, without local fields or spin–orbit coupling. The free electrons' damping isn't calculated, but taken as 0.1 eV. The transitions between bands are smeared by 0.1 eV, and their lifetimes, which would smooth peaks and dips, are left out.", "A reflectance is a flat surface's at normal incidence, and the colour is that of its mirror reflection in daylight. They and ε are means over polarisations. The film is free-standing and has that mean ε, and the sunlight is AM1.5G. The sphere is far smaller than the wavelength, and a value for a range is a mean over photon energy. The dip is the lowest clear local minimum from 390 to 750 nm, and its place is only rough.", "r²SCAN puts the filled d bands of Cu and Au too high, so any transitions from them begin too low, in a true metal by some tenths of an eV.", "The lowest plasmon is taken as the first energy at which ε₁ rises through zero with an ε₂ under 2, or under 5 if that zero is sharp. The strongest peak of energy loss can lie far higher. Over 8 eV ε₁ often grazes zero, so the plasmon can be many eV wide, and another zero could have counted. Its energy hasn't been tested against measurement.", "The remaining notes are on the crystal's structure and ground state.", "A real form can lie above another if it is made at high pressure or temperature. DFT can also misrank two forms, as r²SCAN puts rutile above anatase, and hcp Co above bcc."], "structure": {"cell": {"a": 6.094}, "sites": [["Cu", "4a", 0, 0, 0], ["Au", "4b", 0.5, 0.5, 0.5], ["Zn", "8c", 0.25, 0.25, 0.25]], "relaxed_in": "r²SCAN", "starting_structure": "a measured one from the Crystallography Open Database"}, "values": {"unscreened_plasma_energy_of_free_electrons_eV": 9.39, "lowest_plasmon_eV": 13.02, "interband_onset_eV": null, "reflectance_percent": {"450 nm": 49, "550 nm": 60, "633 nm": 94, "650 nm": 94}, "permittivity_at_633_nm": {"ε1": -14, "ε2": 1.9}, "dip_in_reflectance": {"wavelength_nm": 520, "reflectance_percent": 39}, "interband_ε2": {"0.5 eV": 58, "0.75 eV": 12, "1 eV": 4.7, "1.25 eV": 2.4, "1.5 eV": 1.4, "2 eV": 0.75, "3 eV": 12, "5 eV": 3.8}, "plasmonic_quality_−ε1/ε2_at_633_nm": 7.5, "colour_CIELAB": {"L*": 85, "a*": 23, "b*": 17, "C*": 29}, "sunlight_absorbed_by_an_opaque_piece_percent": 18, "daylight_through_a_10_nm_film_percent": 59, "absorption_of_a_small_sphere_in_water_um2_per_um3": {"400 to 700 nm": 24, "700 to 1350 nm": 0.56}, "mean_interband_ε2_from_800_to_2500_nm": 10}, "ground_state": {"method": "r²SCAN", "program": "dft", "energy_above_hull_meV_per_atom": 15, "magnetic_order": "none"}, "notes_on_the_results": {"notes": ["The mean ε₁ first rises through zero at 7.32 eV, but with an ε₂ of 2.5 that is too damped to count as a plasmon. With such a loss a zero counts only if its width is under a fifth of its energy, and this one's width is 2.29 eV. The lowest zero that is sharp, or has little loss, is the plasmon at 13.02 eV.", "Up to 8 eV, the mean ε₂ of the transitions between bands has local peaks of 72 at 0.4 eV and 12 at 3.1 eV. It is already over 1 at 0.3 eV, the lowest energy that is looked at, so no onset is given. But it falls under 1 higher up. Counting only energies below 5 eV, it stays there longest from 1.69 eV, and that stretch ends at 2.10 eV. A clear window, in which it stays under 1 just above the plasmon, is looked for only where the plasmon lies under 5 eV.", "Between 0.5 and 5 eV, a small sphere of it in water absorbs with its most prominent peak at 2.25 eV, where its cross-section for each volume is 71 μm² per μm³ and ε is −4.2 + 3.3i. By 5 eV that cross-section has risen further, to 128. The sphere's plasmon needs ε₁ near −3.5 and a small ε₂.", "The remaining notes are on the crystal's structure and ground state.", "The crystal lies 15 meV per atom above another structure of this formula, one from Alexandria in space group I-4m2."]}, "run_times": {"this_property": ["r²SCAN single point with independent-particle optics (4 atoms, 1,024 k-points, 19 empty bands): 70 s on 4 vCPUs (Intel Xeon)."]}}